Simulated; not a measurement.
{"formula": "Sr4P2O", "space_group": "I4/mmm", "property": "Seebeck coefficient against doping and temperature", "of": {"carriers": "holes"}, "method": {"name": "Boltzmann equation at a constant relaxation time, on HSE06's bands with spin–orbit coupling, as our own script fitted them to its levels and r²SCAN's", "program": "The DFT code and BoltzTraP2 26.3.1"}, "notes": ["BoltzTraP2 interpolated the bands from 113 k-points that symmetry leaves distinct, and misses further points near the edges by about 2 meV.", "Each mass is that of one parabolic band with as many holes and the same conductivity or Seebeck coefficient.", "The values without an axis are for grains of all orientations side by side.", "While one sign of carrier conducts, the coefficient depends on how the relaxation time changes with energy, and not on its length. The second set of values has scattering in proportion to the density of states, which in doped crystals missed measurements by more, nearly always falling short, and sometimes had the wrong sign.", "Doping only moves the Fermi level in the static crystal's bands, which is crude at 10²¹ per cm³. Phonon drag and polarons are left out, and whether the crystal can be so doped or so heated isn't calculated.", "The remaining notes are on the crystal's structure and ground state.", "The gap in r²SCAN+rVV10 is typically 20 to 30% too narrow, by our tests."], "caution": "Some of these results are doubtful; see the notes after them.", "structure": {"cell": {"a": 4.785, "c": 15.935}, "sites": [["Sr", "4c", 0, 0.5, 0], ["Sr", "4e", 0, 0, 0.1748], ["P", "4e", 0, 0, 0.3647], ["O", "2a", 0, 0, 0]], "relaxed_in": "r²SCAN+rVV10", "starting_structure": "a calculated one from the Materials Project"}, "values": {"net_doping_per_cm3": [1e+18, 1e+19, 1e+20, 1e+21], "seebeck_coefficient_microvolt_per_K": {"300 K": [605, 408, 220, 71], "600 K": [699, 501, 305, 128], "900 K": [750, 552, 354, 168]}, "seebeck_coefficient_with_scattering_by_density_of_states_microvolt_per_K": {"300 K": [523, 328, 156, 36], "600 K": [630, 432, 240, 75], "900 K": [686, 488, 292, 112]}, "seebeck_coefficient_by_axis_microvolt_per_K": {"a": {"300 K": [631, 433, 239, 75], "600 K": [713, 514, 317, 133], "900 K": [760, 561, 364, 174]}, "c": {"300 K": [546, 350, 166, 48], "600 K": [642, 445, 251, 88], "900 K": [696, 498, 301, 119]}}, "conductivity_over_relaxation_time_1e18_per_ohm_m_s": {"300 K": [0.023, 0.23, 2.4, 23], "600 K": [0.022, 0.22, 2.2, 20], "900 K": [0.02, 0.2, 2.0, 18]}, "conductivity_over_relaxation_time_by_axis_1e18_per_ohm_m_s": {"a": {"300 K": [0.024, 0.24, 2.6, 29], "600 K": [0.027, 0.27, 2.7, 27], "900 K": [0.025, 0.25, 2.5, 24]}, "c": {"300 K": [0.022, 0.21, 1.8, 9.1], "600 K": [0.013, 0.13, 1.2, 7.8], "900 K": [0.009, 0.09, 0.86, 6.3]}}, "fermi_level_below_the_valence_band_top_eV": {"300 K": [-0.11, -0.05, 0.02, 0.15], "600 K": [-0.28, -0.16, -0.04, 0.13], "900 K": [-0.48, -0.3, -0.12, 0.1]}, "conductivity_mass_in_electron_masses": {"300 K": [1.2, 1.2, 1.2, 1.2], "600 K": [1.3, 1.3, 1.3, 1.4], "900 K": [1.4, 1.4, 1.4, 1.6]}, "seebeck_mass_in_electron_masses": {"300 K": [2.4, 2.4, 2.5, 2.4], "600 K": [2.5, 2.5, 2.5, 2.4], "900 K": [2.4, 2.4, 2.4, 2.4]}, "highest_power_factor_over_relaxation_time_1e10_W_per_m_K2_s": {"300 K": 14, "600 K": 34, "900 K": 51}, "doping_at_that_power_factor_per_cm3": {"300 K": 4e+20, "600 K": 7e+20, "900 K": 1e+21}, "seebeck_coefficient_at_that_power_factor_microvolt_per_K": {"300 K": 128, "600 K": 154, "900 K": 168}, "gap_of_these_bands_eV": 1.9}, "ground_state": {"method": "r²SCAN+rVV10", "program": "dft", "energy_above_hull_meV_per_atom": 0, "magnetic_order": "none"}, "notes_on_the_results": {"notes": ["The bands are r²SCAN's, corrected by a fit to HSE06's own levels at 56 k-points. Near the edges the fit misses a point that is left out of it by about 4 meV, on average.", "The bands have a gap of 1.90 eV, against a gap of 1.54 eV in r²SCAN with spin–orbit coupling.", "Within 0.3 eV of their top, the valence bands have maxima at Γ (one valley), at Γ (one valley, 0.02 eV lower) and at Γ (one valley, 0.08 eV lower).", "The highest power factor is sought among the dopings of 10¹⁷ to 10²¹ per cm³ that give the coefficient the carriers' own sign, and leave the Fermi level within 0.5 eV of the gap. At 900 K it is still rising at one of those limits."], "on_the_method": {"known_error": "In our only tests with gaps over 1 eV in r²SCAN, on three oxides and TiCoSb, whose gaps reach 2.2 eV, it fell short of all 14 measured coefficients, typically by a third."}}, "run_times": {"this_property": ["r²SCAN single point, 2 runs (7 atoms): 5 s (75 k-points) and 6 s (243 k-points) on 4 vCPUs (Intel Xeon).", "r²SCAN single point with band energies, 2 runs (7 atoms, 75 k-points): 3 s (bands at 6 k-points) and 8 s (bands at 39 k-points) on 4 vCPUs.", "r²SCAN+SOC single point with band energies, 3 runs (7 atoms, 75 k-points): from 7 s (bands at 35 k-points) to 12 s (bands at 58 k-points) on 16 vCPUs (AMD EPYC), summing to 28 s.", "r²SCAN+SOC single point with band energies, 2 runs (7 atoms, 75 k-points): 12 s (bands at 14 k-points) and 13 s (bands at 8 k-points) on 4 vCPUs (AMD EPYC).", "Gaussian-process model of a hybrid's correction to the bands, 3 runs: 1 to 2 s each on 4 vCPUs (AMD EPYC), summing to 4 s.", "HSE06+SOC single point with band energies, 2 runs (7 atoms, 32 k-points, light settings): 63 s (bands at 20 k-points) and 95 s (bands at 28 k-points) on 16 vCPUs (AMD EPYC).", "BoltzTraP2, band interpolation and Boltzmann transport (7 atoms, 9 bands, 113 irreducible k-points): 4 s on 4 vCPUs (AMD EPYC).", "BoltzTraP2, band interpolation and search for valleys (7 atoms, 9 bands, 113 irreducible k-points): 4 s on 4 vCPUs (AMD EPYC).", "Together these used 54 vCPU-minutes."]}}